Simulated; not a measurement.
{"formula": "Cs2SnP2Se6", "space_group": "P2_1/c", "property": "relaxed structure and ground state", "method": {"name": "PBEsol", "program": "dft", "in_general": "The crystal is relaxed with density functional theory in a plane-wave PAW code, using PBEsol, a GGA functional, with spin. DFT starts from a learned potential's guess (PET-MAD or PET-OMat) where that lies near the starting structure, and from the starting structure too where the guess goes far. A few collinear magnetic orders are tried wherever a moment survives, and the relaxation keeps the starting symmetry unless such an order lowers it. All this is at 0 K, for perfectly ordered crystals, without zero-point energy, spin–orbit coupling, a Hubbard U or long-range dispersion forces."}, "values": {"volume_Å3_per_atom": 32.37, "density_g_per_cm3": 4.29, "formation_energy_eV_per_atom": -0.601, "band_gap_eV": 1.71, "least_direct_gap_eV": 1.71, "magnetic_order": "none"}, "structure": {"cell": {"a": 10.066, "b": 12.913, "c": 10.988, "beta": 94.18}, "sites": [["Cs", "4e", 0.1189, 0.1662, 0.1039], ["Cs", "4e", 0.3439, 0.657, 0.8437], ["Sn", "4e", 0.2793, 0.0191, 0.7288], ["P", "4e", 0.0226, 0.0403, 0.4124], ["P", "4e", 0.4711, 0.58, 0.4668], ["Se", "4e", 0.0026, 0.5797, 0.7691], ["Se", "4e", 0.1397, 0.6545, 0.1165], ["Se", "4e", 0.2181, 0.1093, 0.4377], ["Se", "4e", 0.2502, 0.5724, 0.4556], ["Se", "4e", 0.4433, 0.1925, 0.9047], ["Se", "4e", 0.4602, 0.0948, 0.2169]], "relaxed_in": "PBEsol", "starting_structure": "a measured one from the Crystallography Open Database", "before_relaxation": {"space_group": "P2_1/c", "cell": {"a": 10.23, "b": 12.99, "c": 10.95, "beta": 94.53}, "sites": [["Cs", "4e", 0.114, 0.1658, 0.0978], ["Cs", "4e", 0.3426, 0.6563, 0.8407], ["Sn", "4e", 0.2774, 0.0184, 0.7303], ["P", "4e", 0.022, 0.0396, 0.4123], ["P", "4e", 0.4707, 0.5792, 0.4663], ["Se", "4e", 0.0004, 0.5792, 0.7695], ["Se", "4e", 0.1366, 0.6526, 0.1178], ["Se", "4e", 0.2126, 0.1068, 0.4346], ["Se", "4e", 0.2551, 0.5718, 0.4591], ["Se", "4e", 0.4426, 0.1911, 0.9076], ["Se", "4e", 0.4643, 0.094, 0.217]]}}, "measured": ["Measured at 293 K: a = 10.230 Å, b = 12.990 Å, c = 10.950 Å and β = 94.53° (Haynes et al., Journal of the American Chemical Society, 2017; COD 4131436). The relaxed volume is 1.8% smaller. In the measured cell, the relaxed fractional coordinates put every atom within 0.08 Å of its measured place."], "notes_on_the_results": {"notes": ["Relaxed Cs₂SnP₂Se₆: space group P2_1/c, 44 atoms in the primitive cell, 32.37 Å³ per atom, 4.29 g/cm³", "Neighbours: Cs1 has 11 Se at 3.61 to 4.34 Å [1 more Se at 4.83 Å]. Cs2 has 10 Se (9 at 3.61 to 3.95 and 1 at 4.44 Å) and 1 Sn at 4.32 Å [1 more Se at 4.90 Å]. Sn has 6 Se at 2.79 to 3.42 Å. P1 and P2 have 3 Se at 2.16 to 2.22 Å and 1 P at 2.25 to 2.26 Å. Se1 and Se2 have 1 P at 2.21 Å, 1 Sn at 2.88 to 2.94 Å (P–Se–Sn 81 to 83°) and 4 Cs at 3.61 to 4.34 Å. Se3 and Se5 have 1 P at 2.16 Å, 1 Sn at 3.32 to 3.42 Å and 3 Cs at 3.61 to 4.08 Å. Se4 has 1 P at 2.22 Å, 1 Sn at 2.79 Å (P–Se–Sn 84°) and 4 Cs (3 at 3.77 to 3.92 and 1 at 4.44 Å). Se6 has 1 P at 2.19 Å, 1 Sn at 3.03 Å (P–Se–Sn 79°) and 3 Cs (1 at 3.68, 1 at 3.76 and 1 at 3.85 Å). The shortest Sn–P distance is 3.39 Å and Cs–P 3.84 Å.", "Formation energy: −0.601 eV per atom, from bcc Cs (space group Im-3m), white Sn (space group I4_1/amd; PBEsol puts this form 26 meV per atom lower than grey Sn), black P (space group Cmce; measured enthalpies usually start from red P or else from white P, which lies higher) and trigonal Se (space group P3_121).", "Magnetism: no moments survive from a start with parallel spins.", "Band gap (PBEsol): 1.71 eV, direct, at Γ."]}, "run_times": {"this_calculation": ["The learned potential PET-MAD, first guess at the structure, which DFT may not use (44 atoms): 12 s on 4 vCPUs (AMD EPYC).", "PBEsol single point, 2 runs (44 atoms): 24 s (36 k-points) and 35 s (8 k-points, spin-polarised) on 16 vCPUs (AMD EPYC).", "PBEsol relaxation (44 atoms, 8 k-points, 9 steps): 50 s on 16 vCPUs (AMD EPYC).", "PBEsol single point with band energies, 3 runs (44 atoms, 8 k-points): from 14 s (bands at 5 k-points) to 36 s (bands at 28 k-points) on 16 vCPUs (AMD EPYC), summing to 70 s.", "Together these used 49 vCPU-minutes."]}}